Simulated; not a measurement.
{"material": "amorphous Ga₀.₈Al₀.₂O₀.₉₁N₀.₃₉ on 4H-SiC", "family": "amorphous insulators on GaN and silicon carbide", "design": {"channel": "4H-SiC", "host": "Ga", "guest": "Al", "share": 0.2, "nitrogen": 0.3}, "what": "one periodic stack of amorphous Ga₀.₈Al₀.₂O₀.₉₁N₀.₃₉ and 4H-SiC(0001), with two interfaces", "formula": "Al11Ga44C120H24N25O57Si120", "method": "Quenched from the melt with the learned potential PET-MAD, and partly relaxed in r²SCAN with the channel's inner planes held. The barriers use this stack's line-up, HSE06 edges for the channel, and dielectric-dependent PBE0 edges for the vibrating glass. The channel is two mirrored halves, whose backs are capped with hydrogen and face each other across a gap.", "check_against_measurements": {"summary": "Barriers for holes were compared with 18 photoemission values from three groups, mostly of simple oxides on GaN. A change of insulator within one group's values was 0.63 eV off, against 1.03 eV for predicting no change, but among the metal oxides alone it was hardly better than predicting no change. Barriers for electrons failed the same check (1.6 eV off, no better than no change), and oxynitrides, the interface's own dipole and the other properties are unchecked.", "properties": {"barrier for holes": {"bar": "missed, with an error in a change of 0.63 eV, where 0.5 was allowed and predicting no change gives 1.03", "least_change_taken_as_resolved": "0.65 eV"}}, "failed": {"barrier for electrons": "an error in a change of 1.63 eV, against a bar of 0.50 and 1.60 for predicting no change"}}, "known_limit": "Against 12 measured cases on GaN and SiC, ten of this method's conduction edges were within about 0.8 eV, as often high as low. MgO's was about 3 eV too low, and that of an oxide of Al and Ti 1.5 eV too high. So a change in the barrier for electrons between insulators was no better than predicting none.", "caveats": ["By our own rule, a cell is partly crystallised if its cations' strongest Bragg peak is over half a perfect crystal's. Glassy ones have 0.15 to 0.4 of it, and some lie between.", "The hybrid's gaps of these glasses can miss those of real films by about 2 eV either way. Silica's is 9.9 eV against a measured 8.9 (Afanas'ev and Stesmans, 2000), and MgO's barriers on GaN are 2.3 eV for holes and 0.1 for electrons, against a measured 1.2 and 2.8 (Supardan and colleagues, 2019)."], "quench_ps": 13.8, "partly_crystallised": false, "strongest_bragg_peak_of_the_cations": 0.235, "barriers_ev": {"electrons": -0.846, "holes": 1.615}, "r2scan_gap_at_one_k_point_ev": 0.003, "largest_force_left_ev_angstrom": 0.053, "structure_from_learned_potential": {"lattice_angstrom": [[9.228, 5.328, 0.0], [-9.228, 5.328, 0.0], [0.0, 0.0, 47.057]], "sites_fractional": [["Si", 0.0021, 0.5049, 0.5812], ["Si", 0.1717, 0.8386, 0.5826], ["Si", 0.0059, 0.0054, 0.5839], ["Si", 0.1676, 0.3388, 0.5805], ["Si", 0.3346, 0.6722, 0.5826], ["Si", 0.3358, 0.1674, 0.5814], ["Si", 0.4976, 0.5016, 0.5837], ["Si", 0.6712, 0.8362, 0.583], ["Si", 0.5037, 0.0039, 0.5809], ["Si", 0.6704, 0.337, 0.5837], ["Si", 0.8366, 0.6682, 0.5842], ["Si", 0.8345, 0.169, 0.5831], ["C", 0.1695, 0.6711, 0.5686], ["C", 0.3357, 0.0011, 0.5676], ["C", 0.1691, 0.1717, 0.5687], ["C", 0.3339, 0.5044, 0.5689], ["C", 0.504, 0.835, 0.5693], ["C", 0.5033, 0.3374, 0.5694], ["C", 0.6684, 0.6677, 0.5701], ["C", 0.836, 0.0019, 0.5695], ["C", 0.6703, 0.1712, 0.5687], ["C", 0.8347, 0.503, 0.569], ["C", 0.0029, 0.8366, 0.5699], ["C", 0.0006, 0.3361, 0.5682], ["Si", 0.1672, 0.6676, 0.5289], ["Si", 0.3334, 0.9999, 0.5285], ["Si", 0.1667, 0.1672, 0.5289], ["Si", 0.3336, 0.5008, 0.5289], ["Si", 0.5008, 0.8333, 0.5291], ["Si", 0.5011, 0.3344, 0.5295], ["Si", 0.6672, 0.6667, 0.5297], ["Si", 0.8336, 1.0, 0.5294], ["Si", 0.6674, 0.1679, 0.5291], ["Si", 0.833, 0.5005, 0.5292], ["Si", 0.0002, 0.8338, 0.5296], ["Si", 0.9996, 0.3333, 0.5287], ["C", 0.1667, 0.5, 0.5156], ["C", 0.3333, 0.8333, 0.5156], ["C", 0.1667, 1.0, 0.5156], ["C", 0.3333, 0.3333, 0.5156], ["C", 0.5, 0.6667, 0.5156], ["C", 0.5, 0.1667, 0.5156], ["C", 0.6667, 0.5, 0.5156], ["C", 0.8333, 0.8333, 0.5156], ["C", 0.6667, 1.0, 0.5156], ["C", 0.8333, 0.3333, 0.5156], ["C", 0.0, 0.6667, 0.5156], ["C", 0.0, 0.1667, 0.5156], ["Si", 0.1667, 0.5, 0.4754], ["Si", 0.3333, 0.8333, 0.4754], ["Si", 0.1667, 1.0, 0.4754], ["Si", 0.3333, 0.3333, 0.4754], ["Si", 0.5, 0.6667, 0.4754], ["Si", 0.5, 0.1667, 0.4754], ["Si", 0.6667, 0.5, 0.4754], ["Si", 0.8333, 0.8333, 0.4754], ["Si", 0.6667, 1.0, 0.4754], ["Si", 0.8333, 0.3333, 0.4754], ["Si", 0.0, 0.6667, 0.4754], ["Si", 0.0, 0.1667, 0.4754], ["C", 0.1667, 0.6667, 0.4619], ["C", 0.3333, 0.0, 0.4619], ["C", 0.1667, 0.1667, 0.4619], ["C", 0.3333, 0.5, 0.4619], ["C", 0.5, 0.8333, 0.4619], ["C", 0.5, 0.3333, 0.4619], ["C", 0.6667, 0.6667, 0.4619], ["C", 0.8333, 0.0, 0.4619], ["C", 0.6667, 0.1667, 0.4619], ["C", 0.8333, 0.5, 0.4619], ["C", 0.0, 0.8333, 0.4619], ["C", 0.0, 0.3333, 0.4619], ["Si", 0.1667, 0.6667, 0.4218], ["Si", 0.3333, 0.0, 0.4218], ["Si", 0.1667, 0.1667, 0.4218], ["Si", 0.3333, 0.5, 0.4218], ["Si", 0.5, 0.8333, 0.4218], ["Si", 0.5, 0.3333, 0.4218], ["Si", 0.6667, 0.6667, 0.4218], ["Si", 0.8333, 0.0, 0.4218], ["Si", 0.6667, 0.1667, 0.4218], ["Si", 0.8333, 0.5, 0.4218], ["Si", 0.0, 0.8333, 0.4218], ["Si", 0.0, 0.3333, 0.4218], ["C", 1.0, 0.5, 0.4086], ["C", 0.1667, 0.8333, 0.4086], ["C", 0.0, 0.0, 0.4086], ["C", 0.1667, 0.3333, 0.4086], ["C", 0.3333, 0.6667, 0.4086], ["C", 0.3333, 0.1667, 0.4086], ["C", 0.5, 0.5, 0.4086], ["C", 0.6667, 0.8333, 0.4086], ["C", 0.5, 1.0, 0.4086], ["C", 0.6667, 0.3333, 0.4086], ["C", 0.8333, 0.6667, 0.4086], ["C", 0.8333, 0.1667, 0.4086], ["Si", 1.0, 0.5, 0.3683], ["Si", 0.1667, 0.8333, 0.3683], ["Si", 0.0, 0.0, 0.3683], ["Si", 0.1667, 0.3333, 0.3683], ["Si", 0.3333, 0.6667, 0.3683], ["Si", 0.3333, 0.1667, 0.3683], ["Si", 0.5, 0.5, 0.3683], ["Si", 0.6667, 0.8333, 0.3683], ["Si", 0.5, 1.0, 0.3683], ["Si", 0.6667, 0.3333, 0.3683], ["Si", 0.8333, 0.6667, 0.3683], ["Si", 0.8333, 0.1667, 0.3683], ["C", 0.1667, 0.6667, 0.3549], ["C", 0.3333, 0.0, 0.3549], ["C", 0.1667, 0.1667, 0.3549], ["C", 0.3333, 0.5, 0.3549], ["C", 0.5, 0.8333, 0.3549], ["C", 0.5, 0.3333, 0.3549], ["C", 0.6667, 0.6667, 0.3549], ["C", 0.8333, 0.0, 0.3549], ["C", 0.6667, 0.1667, 0.3549], ["C", 0.8333, 0.5, 0.3549], ["C", 0.0, 0.8333, 0.3549], ["C", 0.0, 0.3333, 0.3549], ["H", 0.1667, 0.6667, 0.3322], ["H", 0.3333, 0.0, 0.3322], ["H", 0.1667, 0.1667, 0.3322], ["H", 0.3333, 0.5, 0.3322], ["H", 0.5, 0.8333, 0.3322], ["H", 0.5, 0.3333, 0.3322], ["H", 0.6667, 0.6667, 0.3322], ["H", 0.8333, 0.0, 0.3322], ["H", 0.6667, 0.1667, 0.3322], ["H", 0.8333, 0.5, 0.3322], ["H", 0.0, 0.8333, 0.3322], ["H", 0.0, 0.3333, 0.3322], ["Si", 0.0051, 0.5055, 0.9978], ["Si", 0.1609, 0.833, 0.9996], ["Si", 0.9954, 0.9977, 0.9992], ["Si", 0.1622, 0.3332, 0.9996], ["Si", 0.3297, 0.6675, 0.0004], ["Si", 0.325, 0.1647, 0.999], ["Si", 0.4973, 0.4966, 0.9997], ["Si", 0.6548, 0.8288, 0.9978], ["Si", 0.497, 0.0049, 0.9998], ["Si", 0.6702, 0.3344, 0.9998], ["Si", 0.8318, 0.6699, 0.0004], ["Si", 0.8304, 0.1656, 0.9994], ["C", 0.1649, 0.6682, 0.0134], ["C", 0.3279, 0.0004, 0.0132], ["C", 0.1618, 0.1666, 0.0134], ["C", 0.332, 0.5002, 0.0132], ["C", 0.496, 0.8354, 0.0131], ["C", 0.4985, 0.331, 0.0124], ["C", 0.6615, 0.6663, 0.0124], ["C", 0.8258, 0.9952, 0.0117], ["C", 0.6658, 0.1677, 0.0141], ["C", 0.8353, 0.502, 0.0127], ["C", 0.9973, 0.8343, 0.0144], ["C", 0.9977, 0.3356, 0.0128], ["Si", 0.1659, 0.6666, 0.0533], ["Si", 0.3321, 0.0001, 0.0531], ["Si", 0.1658, 0.1664, 0.0531], ["Si", 0.3332, 0.4999, 0.0532], ["Si", 0.4998, 0.834, 0.0531], ["Si", 0.4997, 0.3326, 0.053], ["Si", 0.6657, 0.6671, 0.053], ["Si", 0.8315, 0.9986, 0.0525], ["Si", 0.6667, 0.167, 0.0534], ["Si", 0.8343, 0.5001, 0.0529], ["Si", 0.9999, 0.8339, 0.0536], ["Si", 0.9995, 0.3341, 0.0529], ["C", 0.1667, 0.5, 0.0668], ["C", 0.3333, 0.8333, 0.0668], ["C", 0.1667, 1.0, 0.0668], ["C", 0.3333, 0.3333, 0.0668], ["C", 0.5, 0.6667, 0.0668], ["C", 0.5, 0.1667, 0.0668], ["C", 0.6667, 0.5, 0.0668], ["C", 0.8333, 0.8333, 0.0668], ["C", 0.6667, 1.0, 0.0668], ["C", 0.8333, 0.3333, 0.0668], ["C", 0.0, 0.6667, 0.0668], ["C", 0.0, 0.1667, 0.0668], ["Si", 0.1667, 0.5, 0.107], ["Si", 0.3333, 0.8333, 0.107], ["Si", 0.1667, 1.0, 0.107], ["Si", 0.3333, 0.3333, 0.107], ["Si", 0.5, 0.6667, 0.107], ["Si", 0.5, 0.1667, 0.107], ["Si", 0.6667, 0.5, 0.107], ["Si", 0.8333, 0.8333, 0.107], ["Si", 0.6667, 1.0, 0.107], ["Si", 0.8333, 0.3333, 0.107], ["Si", 0.0, 0.6667, 0.107], ["Si", 0.0, 0.1667, 0.107], ["C", 0.1667, 0.6667, 0.1204], ["C", 0.3333, 0.0, 0.1204], ["C", 0.1667, 0.1667, 0.1204], ["C", 0.3333, 0.5, 0.1204], ["C", 0.5, 0.8333, 0.1204], ["C", 0.5, 0.3333, 0.1204], ["C", 0.6667, 0.6667, 0.1204], ["C", 0.8333, 0.0, 0.1204], ["C", 0.6667, 0.1667, 0.1204], ["C", 0.8333, 0.5, 0.1204], ["C", 0.0, 0.8333, 0.1204], ["C", 0.0, 0.3333, 0.1204], ["Si", 0.1667, 0.6667, 0.1605], ["Si", 0.3333, 0.0, 0.1605], ["Si", 0.1667, 0.1667, 0.1605], ["Si", 0.3333, 0.5, 0.1605], ["Si", 0.5, 0.8333, 0.1605], ["Si", 0.5, 0.3333, 0.1605], ["Si", 0.6667, 0.6667, 0.1605], ["Si", 0.8333, 0.0, 0.1605], ["Si", 0.6667, 0.1667, 0.1605], ["Si", 0.8333, 0.5, 0.1605], ["Si", 0.0, 0.8333, 0.1605], ["Si", 0.0, 0.3333, 0.1605], ["C", 1.0, 0.5, 0.1738], ["C", 0.1667, 0.8333, 0.1738], ["C", 0.0, 0.0, 0.1738], ["C", 0.1667, 0.3333, 0.1738], ["C", 0.3333, 0.6667, 0.1738], ["C", 0.3333, 0.1667, 0.1738], ["C", 0.5, 0.5, 0.1738], ["C", 0.6667, 0.8333, 0.1738], ["C", 0.5, 1.0, 0.1738], ["C", 0.6667, 0.3333, 0.1738], ["C", 0.8333, 0.6667, 0.1738], ["C", 0.8333, 0.1667, 0.1738], ["Si", 1.0, 0.5, 0.214], ["Si", 0.1667, 0.8333, 0.214], ["Si", 0.0, 0.0, 0.214], ["Si", 0.1667, 0.3333, 0.214], ["Si", 0.3333, 0.6667, 0.214], ["Si", 0.3333, 0.1667, 0.214], ["Si", 0.5, 0.5, 0.214], ["Si", 0.6667, 0.8333, 0.214], ["Si", 0.5, 1.0, 0.214], ["Si", 0.6667, 0.3333, 0.214], ["Si", 0.8333, 0.6667, 0.214], ["Si", 0.8333, 0.1667, 0.214], ["C", 0.1667, 0.6667, 0.2274], ["C", 0.3333, 0.0, 0.2274], ["C", 0.1667, 0.1667, 0.2274], ["C", 0.3333, 0.5, 0.2274], ["C", 0.5, 0.8333, 0.2274], ["C", 0.5, 0.3333, 0.2274], ["C", 0.6667, 0.6667, 0.2274], ["C", 0.8333, 0.0, 0.2274], ["C", 0.6667, 0.1667, 0.2274], ["C", 0.8333, 0.5, 0.2274], ["C", 0.0, 0.8333, 0.2274], ["C", 0.0, 0.3333, 0.2274], ["H", 0.1667, 0.6667, 0.2502], ["H", 0.3333, 0.0, 0.2502], ["H", 0.1667, 0.1667, 0.2502], ["H", 0.3333, 0.5, 0.2502], ["H", 0.5, 0.8333, 0.2502], ["H", 0.5, 0.3333, 0.2502], ["H", 0.6667, 0.6667, 0.2502], ["H", 0.8333, 0.0, 0.2502], ["H", 0.6667, 0.1667, 0.2502], ["H", 0.8333, 0.5, 0.2502], ["H", 0.0, 0.8333, 0.2502], ["H", 0.0, 0.3333, 0.2502], ["Ga", 0.5663, 0.719, 0.8463], ["N", 0.0167, 0.5196, 0.9594], ["O", 0.0276, 0.8216, 0.9195], ["Ga", 0.2945, 0.3259, 0.9422], ["O", 0.5023, 0.2378, 0.6628], ["N", 0.0145, 0.0184, 0.6204], ["O", 0.3253, 0.7633, 0.918], ["Al", 0.8639, 0.2035, 0.6835], ["N", 0.2998, 0.0532, 0.7657], ["Ga", 0.3088, 0.7769, 0.6489], ["O", 0.3393, 0.5122, 0.9244], ["Ga", 0.5312, 0.6312, 0.9392], ["Al", 0.9727, 0.6693, 0.9468], ["O", 0.9209, 0.0335, 0.9068], ["O", 0.8546, 0.8593, 0.8068], ["N", 0.8495, 0.1761, 0.6191], ["Al", 0.2702, 0.8787, 0.7822], ["N", 0.7417, 0.3837, 0.8624], ["O", 0.9766, 0.403, 0.7805], ["Ga", 0.265, 0.003, 0.7252], ["N", 0.7944, 0.4948, 0.6865], ["Ga", 0.8029, 0.6715, 0.6925], ["Ga", 0.1341, 0.094, 0.762], ["O", 0.5657, 0.0329, 0.7177], ["O", 0.6879, 0.842, 0.6191], ["O", 0.4016, 0.2144, 0.8382], ["Ga", 0.7107, 0.0251, 0.8375], ["N", 0.4903, 0.5167, 0.6197], ["Al", 0.4447, 0.1043, 0.6356], ["Ga", 0.8276, 0.4089, 0.7185], ["O", 0.424, 0.8698, 0.767], ["O", 0.4223, 0.3584, 0.7795], ["Ga", 0.9529, 0.4168, 0.8777], ["N", 0.4975, 0.0188, 0.9641], ["O", 0.5179, 0.759, 0.7191], ["O", 0.5736, 0.9377, 0.907], ["Ga", 0.9147, 0.8978, 0.8472], ["Ga", 0.0767, 0.1587, 0.8846], ["Al", 0.5226, 0.1149, 0.6882], ["Ga", 0.9723, 0.9673, 0.6983], ["Al", 0.9967, 0.3477, 0.6307], ["O", 0.8354, 0.6746, 0.9664], ["O", 0.9589, 0.8291, 0.6709], ["N", 0.8742, 0.1536, 0.8157], ["Ga", 0.5825, 0.2224, 0.8433], ["Al", 0.432, 0.8591, 0.7288], ["N", 0.908, 0.7252, 0.8652], ["Ga", 0.0235, 0.3449, 0.8167], ["Ga", 0.1885, 0.166, 0.6351], ["O", 0.3999, 0.9666, 0.664], ["Ga", 0.7926, 0.3928, 0.7867], ["N", 0.0601, 0.5165, 0.8385], ["N", 0.2736, 0.9012, 0.873], ["O", 0.7053, 0.1993, 0.6727], ["N", 0.3196, 0.1678, 0.9619], ["Ga", 0.2276, 0.5174, 0.8557], ["Ga", 0.7669, 0.553, 0.845], ["Ga", 0.0972, 0.7591, 0.886], ["Al", 0.113, 0.5381, 0.7575], ["O", 0.6668, 0.7234, 0.9106], ["N", 0.7362, 0.887, 0.8597], ["O", 0.0897, 0.3448, 0.8763], ["O", 0.426, 0.1749, 0.7119], ["Ga", 0.4778, 0.869, 0.9434], ["N", 0.8489, 0.8081, 0.7213], ["Ga", 0.8634, 0.333, 0.9475], ["N", 0.7382, 0.9849, 0.7616], ["Ga", 0.1345, 0.0149, 0.9406], ["N", 0.5963, 0.676, 0.7688], ["O", 0.1752, 0.8324, 0.6175], ["Ga", 0.1235, 0.5501, 0.6865], ["Ga", 0.6977, 0.3651, 0.6566], ["O", 0.1654, 0.3523, 0.6173], ["Ga", 0.8496, 0.0147, 0.6349], ["O", 0.8341, 0.171, 0.9652], ["O", 0.6289, 0.6555, 0.6739], ["Ga", 0.9035, 0.0404, 0.7883], ["Ga", 0.4079, 0.3812, 0.8211], ["Al", 0.4696, 0.6174, 0.6944], ["O", 0.8809, 0.0511, 0.6751], ["O", 0.0036, 0.4983, 0.6156], ["O", 0.0073, 0.365, 0.6679], ["O", 0.5715, 0.0535, 0.8544], ["O", 0.329, 0.6736, 0.9658], ["O", 0.82, 0.5551, 0.9187], ["Ga", 0.6658, 0.6581, 0.6348], ["Ga", 0.4935, 0.2283, 0.7704], ["O", 0.8696, 0.2466, 0.7192], ["Ga", 0.7038, 0.8164, 0.7388], ["O", 0.5, 0.004, 0.6148], ["O", 0.5174, 0.2539, 0.9127], ["O", 0.2507, 0.4141, 0.8246], ["O", 0.3969, 0.6884, 0.8653], ["Ga", 0.051, 0.6627, 0.8139], ["N", 0.5896, 0.563, 0.8311], ["N", 0.3203, 0.6074, 0.6723], ["O", 0.3311, 0.6724, 0.6176], ["O", 0.0376, 0.5294, 0.7226], ["O", 0.4946, 0.4847, 0.9644], ["O", 0.1391, 0.8207, 0.9651], ["O", 0.6145, 0.2488, 0.8032], ["O", 0.8306, 0.3037, 0.9093], ["O", 0.1628, 0.3408, 0.9654], ["O", 0.9955, 0.9952, 0.9652], ["Ga", 0.7218, 0.6642, 0.797], ["O", 0.1358, 0.693, 0.7763], ["O", 0.5559, 0.8479, 0.8191], ["O", 0.1178, 0.6848, 0.6627], ["N", 0.8415, 0.5746, 0.8049], ["O", 0.2563, 0.2961, 0.665], ["O", 0.2676, 0.8381, 0.7183], ["O", 0.6804, 0.3278, 0.9646], ["O", 0.0834, 0.5826, 0.8996], ["Al", 0.4109, 0.8571, 0.8842], ["Ga", 0.5658, 0.8356, 0.782], ["Ga", 0.4944, 0.1764, 0.9476], ["Ga", 0.322, 0.2659, 0.6994], ["Al", 0.2129, 0.5891, 0.934], ["Ga", 0.0101, 0.749, 0.6412], ["O", 0.265, 0.5239, 0.7554], ["N", 0.8341, 0.664, 0.6207], ["Ga", 0.4227, 0.506, 0.756], ["Ga", 0.3323, 0.4984, 0.6404], ["O", 0.2002, 0.1779, 0.9149], ["Ga", 0.8329, 0.7192, 0.9029], ["Ga", 0.7351, 0.9299, 0.8989], ["O", 0.4224, 0.4564, 0.7157], ["O", 0.6689, 0.3262, 0.6181], ["N", 0.3299, 0.1528, 0.6165], ["O", 0.6146, 0.8061, 0.9622], ["N", 0.1484, 0.095, 0.718], ["Ga", 0.7183, 0.1354, 0.7441], ["N", 0.0931, 0.0633, 0.852], ["Ga", 0.2401, 0.0178, 0.8483], ["O", 0.1882, 0.869, 0.8158], ["N", 0.6945, 0.307, 0.7512], ["Ga", 0.699, 0.3722, 0.9023]]}, "structure_after_r2scan": {"lattice_angstrom": [[9.228, 5.328, 0.0], [-9.228, 5.328, 0.0], [0.0, 0.0, 47.057]], "sites_fractional": [["Si", 0.0013, 0.5015, 0.5814], ["Si", 0.1705, 0.8348, 0.5828], ["Si", 0.0051, 0.0027, 0.5835], ["Si", 0.1675, 0.336, 0.5805], ["Si", 0.3338, 0.67, 0.5823], ["Si", 0.3351, 0.1647, 0.5816], ["Si", 0.4975, 0.4986, 0.5836], ["Si", 0.6692, 0.8324, 0.583], ["Si", 0.503, 0.0021, 0.5814], ["Si", 0.6713, 0.3354, 0.584], ["Si", 0.8358, 0.6657, 0.5839], ["Si", 0.8337, 0.1653, 0.5831], ["C", 0.1683, 0.6683, 0.5688], ["C", 0.3348, 0.9985, 0.568], ["C", 0.1688, 0.1694, 0.5689], ["C", 0.3335, 0.5022, 0.5691], ["C", 0.5031, 0.8334, 0.5696], ["C", 0.5031, 0.3346, 0.5698], ["C", 0.6675, 0.6652, 0.57], ["C", 0.8344, 0.9984, 0.5696], ["C", 0.6696, 0.1687, 0.569], ["C", 0.8351, 0.5008, 0.569], ["C", 0.0026, 0.8342, 0.57], ["C", 0.0, 0.333, 0.5686], ["Si", 0.167, 0.6672, 0.5288], ["Si", 0.3333, 0.9995, 0.5286], ["Si", 0.1668, 0.1669, 0.5288], ["Si", 0.3335, 0.5004, 0.5288], ["Si", 0.5007, 0.8332, 0.5291], ["Si", 0.5012, 0.3338, 0.5294], ["Si", 0.667, 0.6662, 0.5295], ["Si", 0.8333, 0.9994, 0.5292], ["Si", 0.6675, 0.1676, 0.5291], ["Si", 0.8332, 0.5002, 0.5291], ["Si", 0.0004, 0.8334, 0.5295], ["Si", 0.9996, 0.333, 0.5286], ["C", 0.1667, 0.5, 0.5156], ["C", 0.3333, 0.8333, 0.5156], ["C", 0.1667, 1.0, 0.5156], ["C", 0.3333, 0.3333, 0.5156], ["C", 0.5, 0.6667, 0.5156], ["C", 0.5, 0.1667, 0.5156], ["C", 0.6667, 0.5, 0.5156], ["C", 0.8333, 0.8333, 0.5156], ["C", 0.6667, 1.0, 0.5156], ["C", 0.8333, 0.3333, 0.5156], ["C", 0.0, 0.6667, 0.5156], ["C", 0.0, 0.1667, 0.5156], ["Si", 0.1667, 0.5, 0.4754], ["Si", 0.3333, 0.8333, 0.4754], ["Si", 0.1667, 1.0, 0.4754], ["Si", 0.3333, 0.3333, 0.4754], ["Si", 0.5, 0.6667, 0.4754], ["Si", 0.5, 0.1667, 0.4754], ["Si", 0.6667, 0.5, 0.4754], ["Si", 0.8333, 0.8333, 0.4754], ["Si", 0.6667, 1.0, 0.4754], ["Si", 0.8333, 0.3333, 0.4754], ["Si", 0.0, 0.6667, 0.4754], ["Si", 0.0, 0.1667, 0.4754], ["C", 0.1667, 0.6667, 0.4619], ["C", 0.3333, 0.0, 0.4619], ["C", 0.1667, 0.1667, 0.4619], ["C", 0.3333, 0.5, 0.4619], ["C", 0.5, 0.8333, 0.4619], ["C", 0.5, 0.3333, 0.4619], ["C", 0.6667, 0.6667, 0.4619], ["C", 0.8333, 0.0, 0.4619], ["C", 0.6667, 0.1667, 0.4619], ["C", 0.8333, 0.5, 0.4619], ["C", 0.0, 0.8333, 0.4619], ["C", 0.0, 0.3333, 0.4619], ["Si", 0.1667, 0.6667, 0.4218], ["Si", 0.3333, 0.0, 0.4218], ["Si", 0.1667, 0.1667, 0.4218], ["Si", 0.3333, 0.5, 0.4218], ["Si", 0.5, 0.8333, 0.4218], ["Si", 0.5, 0.3333, 0.4218], ["Si", 0.6667, 0.6667, 0.4218], ["Si", 0.8333, 0.0, 0.4218], ["Si", 0.6667, 0.1667, 0.4218], ["Si", 0.8333, 0.5, 0.4218], ["Si", 0.0, 0.8333, 0.4218], ["Si", 0.0, 0.3333, 0.4218], ["C", 1.0, 0.5, 0.4086], ["C", 0.1667, 0.8333, 0.4086], ["C", 0.0, 0.0, 0.4086], ["C", 0.1667, 0.3333, 0.4086], ["C", 0.3333, 0.6667, 0.4086], ["C", 0.3333, 0.1667, 0.4086], ["C", 0.5, 0.5, 0.4086], ["C", 0.6667, 0.8333, 0.4086], ["C", 0.5, 1.0, 0.4086], ["C", 0.6667, 0.3333, 0.4086], ["C", 0.8333, 0.6667, 0.4086], ["C", 0.8333, 0.1667, 0.4086], ["Si", 1.0, 0.5, 0.3683], ["Si", 0.1667, 0.8333, 0.3683], ["Si", 0.0, 0.0, 0.3683], ["Si", 0.1667, 0.3333, 0.3683], ["Si", 0.3333, 0.6667, 0.3683], ["Si", 0.3333, 0.1667, 0.3683], ["Si", 0.5, 0.5, 0.3683], ["Si", 0.6667, 0.8333, 0.3683], ["Si", 0.5, 1.0, 0.3683], ["Si", 0.6667, 0.3333, 0.3683], ["Si", 0.8333, 0.6667, 0.3683], ["Si", 0.8333, 0.1667, 0.3683], ["C", 0.1667, 0.6667, 0.3549], ["C", 0.3333, 0.0, 0.3549], ["C", 0.1667, 0.1667, 0.3549], ["C", 0.3333, 0.5, 0.3549], ["C", 0.5, 0.8333, 0.3549], ["C", 0.5, 0.3333, 0.3549], ["C", 0.6667, 0.6667, 0.3549], ["C", 0.8333, 0.0, 0.3549], ["C", 0.6667, 0.1667, 0.3549], ["C", 0.8333, 0.5, 0.3549], ["C", 0.0, 0.8333, 0.3549], ["C", 0.0, 0.3333, 0.3549], ["H", 0.1667, 0.6667, 0.3322], ["H", 0.3333, 0.0, 0.3322], ["H", 0.1667, 0.1667, 0.3322], ["H", 0.3333, 0.5, 0.3322], ["H", 0.5, 0.8333, 0.3322], ["H", 0.5, 0.3333, 0.3322], ["H", 0.6667, 0.6667, 0.3322], ["H", 0.8333, 0.0, 0.3322], ["H", 0.6667, 0.1667, 0.3322], ["H", 0.8333, 0.5, 0.3322], ["H", 0.0, 0.8333, 0.3322], ["H", 0.0, 0.3333, 0.3322], ["Si", 0.0056, 0.5039, 0.9981], ["Si", 0.1621, 0.8331, 0.9997], ["Si", 0.9969, 0.9973, 0.9993], ["Si", 0.1634, 0.3319, 0.9996], ["Si", 0.3307, 0.6661, 0.0004], ["Si", 0.3279, 0.1652, 0.9995], ["Si", 0.4986, 0.4953, 0.0001], ["Si", 0.6566, 0.8273, 0.998], ["Si", 0.4987, 0.0026, 0.0001], ["Si", 0.6709, 0.3332, 0.0], ["Si", 0.8323, 0.668, 0.0004], ["Si", 0.8314, 0.164, 0.9997], ["C", 0.1658, 0.6676, 0.0132], ["C", 0.3285, 0.9992, 0.0133], ["C", 0.1626, 0.1655, 0.0135], ["C", 0.3324, 0.4988, 0.0131], ["C", 0.4968, 0.8334, 0.0132], ["C", 0.4997, 0.3301, 0.0128], ["C", 0.6628, 0.665, 0.0126], ["C", 0.8269, 0.9941, 0.0119], ["C", 0.666, 0.1661, 0.0142], ["C", 0.8355, 0.5005, 0.0128], ["C", 0.9975, 0.8329, 0.0143], ["C", 0.9983, 0.3338, 0.0129], ["Si", 0.1661, 0.6668, 0.0533], ["Si", 0.3326, 0.9999, 0.0533], ["Si", 0.1663, 0.1665, 0.0532], ["Si", 0.3333, 0.4999, 0.0532], ["Si", 0.5, 0.8338, 0.0532], ["Si", 0.5001, 0.3326, 0.0532], ["Si", 0.6662, 0.667, 0.053], ["Si", 0.8319, 0.9985, 0.0527], ["Si", 0.6668, 0.1668, 0.0536], ["Si", 0.8344, 0.5, 0.053], ["Si", 0.0001, 0.8337, 0.0536], ["Si", 0.9999, 0.3341, 0.053], ["C", 0.1667, 0.5, 0.0668], ["C", 0.3333, 0.8333, 0.0668], ["C", 0.1667, 1.0, 0.0668], ["C", 0.3333, 0.3333, 0.0668], ["C", 0.5, 0.6667, 0.0668], ["C", 0.5, 0.1667, 0.0668], ["C", 0.6667, 0.5, 0.0668], ["C", 0.8333, 0.8333, 0.0668], ["C", 0.6667, 1.0, 0.0668], ["C", 0.8333, 0.3333, 0.0668], ["C", 0.0, 0.6667, 0.0668], ["C", 0.0, 0.1667, 0.0668], ["Si", 0.1667, 0.5, 0.107], ["Si", 0.3333, 0.8333, 0.107], ["Si", 0.1667, 1.0, 0.107], ["Si", 0.3333, 0.3333, 0.107], ["Si", 0.5, 0.6667, 0.107], ["Si", 0.5, 0.1667, 0.107], ["Si", 0.6667, 0.5, 0.107], ["Si", 0.8333, 0.8333, 0.107], ["Si", 0.6667, 1.0, 0.107], ["Si", 0.8333, 0.3333, 0.107], ["Si", 0.0, 0.6667, 0.107], ["Si", 0.0, 0.1667, 0.107], ["C", 0.1667, 0.6667, 0.1204], ["C", 0.3333, 0.0, 0.1204], ["C", 0.1667, 0.1667, 0.1204], ["C", 0.3333, 0.5, 0.1204], ["C", 0.5, 0.8333, 0.1204], ["C", 0.5, 0.3333, 0.1204], ["C", 0.6667, 0.6667, 0.1204], ["C", 0.8333, 0.0, 0.1204], ["C", 0.6667, 0.1667, 0.1204], ["C", 0.8333, 0.5, 0.1204], ["C", 0.0, 0.8333, 0.1204], ["C", 0.0, 0.3333, 0.1204], ["Si", 0.1667, 0.6667, 0.1605], ["Si", 0.3333, 0.0, 0.1605], ["Si", 0.1667, 0.1667, 0.1605], ["Si", 0.3333, 0.5, 0.1605], ["Si", 0.5, 0.8333, 0.1605], ["Si", 0.5, 0.3333, 0.1605], ["Si", 0.6667, 0.6667, 0.1605], ["Si", 0.8333, 0.0, 0.1605], ["Si", 0.6667, 0.1667, 0.1605], ["Si", 0.8333, 0.5, 0.1605], ["Si", 0.0, 0.8333, 0.1605], ["Si", 0.0, 0.3333, 0.1605], ["C", 1.0, 0.5, 0.1738], ["C", 0.1667, 0.8333, 0.1738], ["C", 0.0, 0.0, 0.1738], ["C", 0.1667, 0.3333, 0.1738], ["C", 0.3333, 0.6667, 0.1738], ["C", 0.3333, 0.1667, 0.1738], ["C", 0.5, 0.5, 0.1738], ["C", 0.6667, 0.8333, 0.1738], ["C", 0.5, 1.0, 0.1738], ["C", 0.6667, 0.3333, 0.1738], ["C", 0.8333, 0.6667, 0.1738], ["C", 0.8333, 0.1667, 0.1738], ["Si", 1.0, 0.5, 0.214], ["Si", 0.1667, 0.8333, 0.214], ["Si", 0.0, 0.0, 0.214], ["Si", 0.1667, 0.3333, 0.214], ["Si", 0.3333, 0.6667, 0.214], ["Si", 0.3333, 0.1667, 0.214], ["Si", 0.5, 0.5, 0.214], ["Si", 0.6667, 0.8333, 0.214], ["Si", 0.5, 1.0, 0.214], ["Si", 0.6667, 0.3333, 0.214], ["Si", 0.8333, 0.6667, 0.214], ["Si", 0.8333, 0.1667, 0.214], ["C", 0.1667, 0.6667, 0.2274], ["C", 0.3333, 0.0, 0.2274], ["C", 0.1667, 0.1667, 0.2274], ["C", 0.3333, 0.5, 0.2274], ["C", 0.5, 0.8333, 0.2274], ["C", 0.5, 0.3333, 0.2274], ["C", 0.6667, 0.6667, 0.2274], ["C", 0.8333, 0.0, 0.2274], ["C", 0.6667, 0.1667, 0.2274], ["C", 0.8333, 0.5, 0.2274], ["C", 0.0, 0.8333, 0.2274], ["C", 0.0, 0.3333, 0.2274], ["H", 0.1667, 0.6667, 0.2502], ["H", 0.3333, 0.0, 0.2502], ["H", 0.1667, 0.1667, 0.2502], ["H", 0.3333, 0.5, 0.2502], ["H", 0.5, 0.8333, 0.2502], ["H", 0.5, 0.3333, 0.2502], ["H", 0.6667, 0.6667, 0.2502], ["H", 0.8333, 0.0, 0.2502], ["H", 0.6667, 0.1667, 0.2502], ["H", 0.8333, 0.5, 0.2502], ["H", 0.0, 0.8333, 0.2502], ["H", 0.0, 0.3333, 0.2502], ["Ga", 0.5649, 0.6971, 0.8471], ["N", 0.0176, 0.5167, 0.9598], ["O", 0.0247, 0.8053, 0.9187], ["Ga", 0.2907, 0.3156, 0.9422], ["O", 0.4976, 0.2164, 0.6631], ["N", 0.0115, 0.0166, 0.6202], ["O", 0.3229, 0.7592, 0.9179], ["Al", 0.8629, 0.186, 0.6838], ["N", 0.2952, 0.0272, 0.7662], ["Ga", 0.3023, 0.7597, 0.6502], ["O", 0.3405, 0.505, 0.9247], ["Ga", 0.5333, 0.6246, 0.94], ["Al", 0.9718, 0.6619, 0.9469], ["O", 0.9187, 0.0311, 0.9074], ["O", 0.8527, 0.8349, 0.8073], ["N", 0.8491, 0.1683, 0.6195], ["Al", 0.2649, 0.852, 0.7823], ["N", 0.7404, 0.3601, 0.8624], ["O", 0.9719, 0.3755, 0.7815], ["Ga", 0.2625, 0.978, 0.7252], ["N", 0.7888, 0.4727, 0.6874], ["Ga", 0.8012, 0.6515, 0.6927], ["Ga", 0.1291, 0.0668, 0.7616], ["O", 0.5608, 0.0078, 0.7178], ["O", 0.6833, 0.8334, 0.6194], ["O", 0.4002, 0.1921, 0.8385], ["Ga", 0.7095, 0.0007, 0.8379], ["N", 0.4895, 0.5092, 0.6199], ["Al", 0.4238, 0.0802, 0.6366], ["Ga", 0.8236, 0.3852, 0.719], ["O", 0.4202, 0.8449, 0.7676], ["O", 0.4244, 0.3345, 0.7803], ["Ga", 0.9551, 0.3987, 0.8781], ["N", 0.4953, 0.0128, 0.9641], ["O", 0.5119, 0.7318, 0.7202], ["O", 0.5745, 0.9208, 0.9076], ["Ga", 0.9103, 0.8731, 0.8471], ["Ga", 0.0765, 0.1434, 0.8855], ["Al", 0.5201, 0.0943, 0.6885], ["Ga", 0.9684, 0.9469, 0.6984], ["Al", 0.9958, 0.3417, 0.6309], ["O", 0.8368, 0.6701, 0.9664], ["O", 0.9563, 0.8108, 0.6712], ["N", 0.8809, 0.128, 0.8177], ["Ga", 0.5804, 0.1974, 0.8438], ["Al", 0.4284, 0.8345, 0.7292], ["N", 0.9069, 0.7027, 0.8649], ["Ga", 0.0262, 0.323, 0.8172], ["Ga", 0.1841, 0.164, 0.6355], ["O", 0.3891, 0.9468, 0.665], ["Ga", 0.7884, 0.3667, 0.787], ["N", 0.0594, 0.4936, 0.8391], ["N", 0.2733, 0.886, 0.8728], ["O", 0.7026, 0.1806, 0.6737], ["N", 0.3224, 0.1649, 0.9624], ["Ga", 0.229, 0.4994, 0.8563], ["Ga", 0.7643, 0.5289, 0.845], ["Ga", 0.0977, 0.7417, 0.886], ["Al", 0.1099, 0.5095, 0.7583], ["O", 0.671, 0.7113, 0.9117], ["N", 0.7353, 0.8641, 0.8606], ["O", 0.0934, 0.3286, 0.8775], ["O", 0.4228, 0.1514, 0.7125], ["Ga", 0.4757, 0.8608, 0.9436], ["N", 0.8475, 0.7871, 0.722], ["Ga", 0.866, 0.33, 0.9478], ["N", 0.7335, 0.9602, 0.7623], ["Ga", 0.139, 0.002, 0.9424], ["N", 0.5935, 0.6513, 0.7694], ["O", 0.1739, 0.8278, 0.6181], ["Ga", 0.1197, 0.5332, 0.6873], ["Ga", 0.6928, 0.345, 0.6571], ["O", 0.1647, 0.3464, 0.6179], ["Ga", 0.8432, 0.0028, 0.6351], ["O", 0.8317, 0.1667, 0.9655], ["O", 0.6262, 0.6374, 0.6744], ["Ga", 0.9006, 0.0157, 0.7883], ["Ga", 0.4093, 0.3608, 0.8214], ["Al", 0.465, 0.5933, 0.6945], ["O", 0.8767, 0.0324, 0.6752], ["O", 0.0036, 0.4926, 0.6159], ["O", 0.0029, 0.3501, 0.6684], ["O", 0.5694, 0.0278, 0.8557], ["O", 0.3297, 0.6709, 0.9655], ["O", 0.8164, 0.537, 0.919], ["Ga", 0.6648, 0.6489, 0.6351], ["Ga", 0.4908, 0.2012, 0.7706], ["O", 0.8667, 0.2234, 0.7198], ["Ga", 0.6998, 0.7919, 0.7391], ["O", 0.4994, 0.0024, 0.6155], ["O", 0.5172, 0.2392, 0.9122], ["O", 0.2505, 0.3909, 0.8259], ["O", 0.3968, 0.6717, 0.866], ["Ga", 0.0467, 0.6363, 0.8141], ["N", 0.5888, 0.5416, 0.8319], ["N", 0.3176, 0.5934, 0.6728], ["O", 0.3292, 0.6666, 0.6178], ["O", 0.0349, 0.5053, 0.7236], ["O", 0.4965, 0.4798, 0.965], ["O", 0.1411, 0.8246, 0.9649], ["O", 0.6133, 0.219, 0.8038], ["O", 0.834, 0.2911, 0.9099], ["O", 0.1616, 0.3349, 0.9652], ["O", 0.998, 0.9931, 0.9652], ["Ga", 0.7193, 0.6401, 0.7973], ["O", 0.134, 0.6649, 0.7771], ["O", 0.5574, 0.8257, 0.8195], ["O", 0.1114, 0.6668, 0.6634], ["N", 0.8376, 0.5485, 0.8052], ["O", 0.2437, 0.2718, 0.6676], ["O", 0.2626, 0.8108, 0.7189], ["O", 0.6802, 0.3236, 0.9648], ["O", 0.0861, 0.5663, 0.8998], ["Al", 0.4165, 0.8482, 0.8837], ["Ga", 0.5614, 0.8097, 0.7823], ["Ga", 0.4963, 0.1744, 0.948], ["Ga", 0.3176, 0.242, 0.7002], ["Al", 0.2156, 0.5832, 0.9334], ["Ga", 0.0068, 0.732, 0.641], ["O", 0.2581, 0.4884, 0.7581], ["N", 0.8338, 0.6617, 0.6205], ["Ga", 0.4214, 0.4803, 0.7564], ["Ga", 0.3337, 0.5039, 0.6383], ["O", 0.2009, 0.1629, 0.9154], ["Ga", 0.8298, 0.6976, 0.9022], ["Ga", 0.7358, 0.9129, 0.8995], ["O", 0.4194, 0.4338, 0.7163], ["O", 0.6783, 0.333, 0.6184], ["N", 0.3245, 0.147, 0.617], ["O", 0.6147, 0.8011, 0.9626], ["N", 0.1441, 0.0696, 0.719], ["Ga", 0.7143, 0.1098, 0.7441], ["N", 0.0888, 0.0385, 0.8537], ["Ga", 0.2387, 0.9978, 0.8472], ["O", 0.1824, 0.8441, 0.816], ["N", 0.6907, 0.282, 0.7516], ["Ga", 0.6998, 0.3545, 0.902]]}, "definitions": "The barrier for holes is the channel's valence edge less the insulator's, and that for electrons is the insulator's conduction edge less the channel's. By our own rule, the glass's valence edge passes over one filled level for every 20 anions, which in oxides usually puts it 0.2 to 0.7 eV under the highest, and with nitrogen can put it further. Its conduction edge passes over up to as many empty levels that are spread over fewer than ten atoms.", "run_times": ["r²SCAN and HSE06 on the channel's crystal (8 atoms): 8 s on 16 vCPUs (Intel Xeon).", "melt, quench and vibrations of the glass with PET-MAD, 6 runs (129 atoms): 1,604 to 1,886 s each on 4 vCPUs (Intel Xeon).", "r²SCAN relaxation of the glass in the DFT code, 6 runs (129 atoms): 150 to 509 s each on 16 vCPUs (Intel Xeon).", "levels of the glass in the DFT code, once with HSE06 and twice with dielectric-dependent PBE0, 6 runs (129 atoms): 658 to 970 s each on 16 vCPUs (Intel Xeon).", "melt and quench of the insulator on the channel with PET-MAD, 10 runs (305 atoms): 667 to 1,533 s each on 16 vCPUs (AMD EPYC, Intel Xeon).", "r²SCAN relaxation of the stack in the DFT code, 10 runs (401 atoms): 176 to 958 s each on 16 vCPUs (Intel Xeon)."]}